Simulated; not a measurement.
{"material": "amorphous SiO₂/largely crystalline HfO₂ with an oxide layer of 75% Al and 25% B", "family": "dipole layers between amorphous silica and largely crystalline hafnia", "design": {"dopant": "Al", "codopant": "B", "share": 25}, "added_cations_1e14_per_cm2": {"Al": 5.44, "B": 1.81}, "method": "Learned potentials made this structure. NEP89 quenched the two films, and PET-MAD relaxed them, and then, with every mass set to 25 u, melted the middle of the stack at 5000 K, held it at 3200 K for 4.5 ps, cooled it to 1400 K in 9 ps and then to 100 K, and relaxed it. r²SCAN at 500 eV (PAW, Γ point, dipole correction) then relaxed it for up to 12 steps, towards 0.12 eV/Å. Atoms tagged 0 stayed where the potentials put them, and those tagged 2 moved as one body. The undoped stacks' and crystalline oxides' values were calculated beforehand in the DFT code, with the same PAW files. A threshold shift is the vacuum step of a blank, which is the same stack with a layer of HfO₂, less this stack's.", "check_against_measurements": "This method missed its check: for six elements, differences between mean shifts were 0.32 V off, where 0.25 was allowed and predicting no change gives 0.44. That supports a large change's direction, and not its size. The other quantities are unchecked. Measured with Al alone, in other stacks: +40 mV for each 10¹⁴/cm² (Suarez-Segovia et al., IEEE Electron Device Letters), and +0.12 V for 0.56 nm of its oxide (Zheng et al., IEEE Transactions on Electron Devices, 2022). No measured shift was compared for B.", "limits": "There is no silicon channel, gate metal or fixed charge, and the layer was put at the interface by hand. The potentials have no explicit long-range electrostatics. PET-MAD's energies favour large dipoles more than r²SCAN's do, so it probably exaggerates differences between layers. The slab's free faces can set its gap. The melt's height is fixed by an assumed volume for each oxide, which the added thickness mostly repeats.", "note": "This is one small glass. Its step scatters from glass to glass by 0.6 to 1.2 V, depending on the layer, so only the mean of many is a prediction. A state's shares are as the DFT code divides it among the atoms, and another division would give other shares.", "zero_of_the_shifts": "The blank only adds HfO₂ to HfO₂, which should shift nothing, yet its vacuum step lies 0.26 ± 0.05 V from that of the stack with no layer, for an unknown cause. So the zero of these shifts is unsure by about that much, and those from the blank were mostly more negative than the measured ones.", "threshold_shift_of_all_cells_V": {"mean": 0.13, "standard_error": 0.077, "cells": 128, "mean_from_the_stack_with_no_layer": 0.394}, "r2SCAN": {"vacuum_step_hafnia_less_silica_eV": -1.158, "slab_gap_eV": 4.005, "highest_filled_state_shares": {"O": 0.94, "Si": 0.0, "Hf": 0.01, "Al": 0.04, "B": 0.01}, "lowest_empty_state_shares": {"O": 0.37, "Si": 0.01, "Hf": 0.62, "Al": 0.01, "B": 0.0}, "threshold_shift_V": 0.242, "largest_force_left_eV_per_angstrom": 0.106, "dopants": {"Al": {"effective_coordination_number": 4.22, "oxygen_bond_angstrom": 1.796, "share_of_its_oxygens_on_Si": 0.25, "share_of_its_oxygens_on_Hf": 0.65}, "B": {"effective_coordination_number": 2.73, "oxygen_bond_angstrom": 1.361, "share_of_its_oxygens_on_Si": 0.33, "share_of_its_oxygens_on_Hf": 0.33}}, "Si_O_Si_bridges": 44, "oxygens_on_one_Si": 8, "O_O_bonds": 0}, "structure_from_the_learned_potentials": {"cell_angstrom": [10.5, 10.5, 29.0], "elements": "O O O O O O O O O O Si O O Si O Si O Si Si Si O O Si O Si Si O O O O O O O O O Si Si Si Si O O O O Si Si Si Si O O O O O O Si O Si Si Si O Si Si O O O Si O O O O O O O O O Hf O O Hf O O O O Hf Hf O Hf Hf O O O O O O O Hf Hf Hf O O O Hf O O O O Hf O O O O O Hf Hf O O O O Hf O O O Hf Hf O O Hf Hf O O O Hf O Hf O O Hf Hf O Hf O Hf O O O Al Al Al O O O O Al B O O B O Al O O O Al O O", "tags": "11111101011001100110110011000111111010000000110010101101010001010100000021221212222211112112111112211221111222121222221121212211222221111121221111111111111111111111", "positions_angstrom": [[1.866, 5.766, 12.223], [4.209, 6.865, 12.927], [9.586, 7.784, 15.578], [1.531, 0.422, 9.97], [9.956, 5.184, 11.549], [8.182, 1.863, 11.81], [4.453, 9.65, 7.024], [9.793, 0.876, 13.505], [8.537, 1.467, 6.575], [8.282, 7.1, 11.145], [3.462, 5.625, 12.169], [7.376, 3.233, 5.262], [0.946, 4.693, 7.264], [4.037, 2.621, 12.44], [6.119, 0.302, 10.993], [6.876, 3.673, 9.186], [5.668, 2.308, 6.787], [6.71, 1.299, 12.205], [1.658, 1.98, 10.454], [7.638, 4.477, 6.303], [7.61, 4.665, 10.251], [6.987, 2.113, 9.524], [7.037, 1.801, 6.048], [3.736, 7.984, 9.083], [3.332, 10.365, 13.719], [0.033, 10.308, 9.715], [4.227, 7.091, 6.676], [0.634, 2.072, 6.856], [2.06, 8.692, 7.158], [6.931, 0.665, 13.738], [3.808, 4.174, 12.818], [3.952, 5.728, 10.596], [9.743, 10.329, 11.12], [0.386, 2.205, 11.478], [0.494, 4.562, 14.196], [10.15, 5.696, 7.288], [7.734, 7.583, 12.643], [1.544, 3.213, 7.594], [5.978, 0.838, 9.435], [6.539, 0.26, 5.671], [0.088, 8.867, 8.99], [5.784, 6.479, 8.653], [7.687, 3.846, 7.801], [4.573, 2.698, 7.913], [4.925, 8.219, 12.341], [4.712, 6.915, 9.784], [0.469, 8.68, 7.408], [9.09, 5.178, 6.163], [5.418, 7.868, 10.847], [5.279, 3.87, 8.828], [3.88, 9.459, 12.471], [10.352, 9.984, 6.632], [3.056, 2.281, 11.187], [9.658, 1.246, 11.932], [9.738, 0.863, 8.762], [0.402, 5.533, 12.884], [5.798, 6.813, 7.046], [8.889, 5.702, 10.399], [4.536, 1.378, 8.869], [9.944, 0.983, 7.162], [3.575, 8.362, 7.494], [6.414, 8.524, 12.915], [6.461, 5.6, 6.217], [3.731, 1.46, 13.539], [6.073, 9.755, 6.887], [5.638, 2.514, 12.188], [9.519, 5.755, 8.781], [6.605, 8.215, 6.735], [3.15, 3.108, 7.253], [6.627, 10.364, 8.303], [1.504, 2.949, 9.181], [10.481, 7.232, 6.891], [4.678, 1.309, 21.92], [0.648, 5.714, 17.6], [1.176, 8.03, 23.31], [1.173, 9.284, 21.727], [6.622, 7.956, 19.651], [6.424, 5.445, 22.209], [6.297, 0.041, 20.014], [1.178, 6.558, 21.922], [6.424, 4.071, 23.68], [8.172, 9.286, 21.727], [9.925, 5.447, 22.21], [4.677, 2.778, 23.311], [5.158, 5.181, 15.307], [2.706, 1.777, 17.372], [1.238, 9.428, 19.56], [3.996, 2.178, 19.027], [8.175, 6.561, 21.92], [9.036, 2.2, 19.144], [3.084, 10.102, 20.018], [1.178, 4.033, 21.73], [8.836, 8.659, 13.472], [6.354, 2.809, 19.761], [4.625, 4.005, 19.655], [2.698, 6.204, 18.172], [5.755, 0.185, 15.739], [2.927, 1.631, 23.737], [2.925, 4.072, 23.688], [10.286, 7.856, 19.75], [8.171, 3.816, 19.688], [9.92, 1.632, 23.737], [2.927, 6.882, 23.738], [6.312, 5.276, 20.046], [1.156, 0.511, 18.06], [6.44, 6.381, 18.27], [1.535, 2.104, 15.638], [6.425, 9.322, 23.685], [8.176, 1.314, 21.911], [4.675, 6.561, 21.918], [3.069, 5.294, 19.965], [9.923, 0.196, 22.21], [5.852, 1.362, 18.51], [6.424, 6.88, 23.737], [9.925, 6.882, 23.736], [4.681, 9.285, 21.725], [4.672, 4.033, 21.729], [2.925, 0.196, 22.21], [4.54, 7.304, 18.46], [9.897, 10.384, 19.988], [1.174, 1.309, 21.927], [4.862, 9.039, 19.499], [4.677, 8.03, 23.309], [6.903, 6.927, 16.329], [2.926, 9.323, 23.679], [8.175, 2.78, 23.306], [9.622, 0.905, 17.799], [7.629, 4.554, 17.894], [8.175, 4.038, 21.724], [6.43, 1.629, 23.734], [8.174, 8.03, 23.311], [9.924, 4.074, 23.681], [6.428, 0.193, 22.209], [2.014, 8.02, 18.437], [8.5, 7.154, 18.186], [0.823, 4.101, 16.167], [8.498, 8.796, 19.687], [4.761, 4.918, 17.704], [1.175, 2.782, 23.314], [4.236, 9.822, 14.953], [2.926, 5.444, 22.214], [9.92, 9.323, 23.682], [9.636, 5.216, 20.012], [5.36, 9.962, 17.701], [8.01, 3.352, 16.61], [6.839, 5.622, 15.022], [8.203, 8.217, 16.6], [4.603, 1.647, 16.616], [1.77, 10.286, 14.031], [9.76, 0.286, 15.774], [7.525, 6.312, 13.568], [8.508, 10.316, 14.437], [4.317, 5.187, 16.308], [9.767, 2.988, 16.741], [10.456, 6.988, 13.457], [9.689, 7.75, 14.254], [7.279, 1.702, 17.032], [0.615, 0.85, 14.767], [8.568, 9.645, 17.871], [2.997, 5.577, 16.246], [2.144, 3.571, 17.656], [10.014, 6.378, 18.767], [7.396, 9.52, 15.612], [7.695, 4.145, 15.173]]}, "structure_after_r2SCAN": {"cell_angstrom": [10.5, 10.5, 29.0], "elements": "O O O O O O O O O O Si O O Si O Si O Si Si Si O O Si O Si Si O O O O O O O O O Si Si Si Si O O O O Si Si Si Si O O O O O O Si O Si Si Si O Si Si O O O Si O O O O O O O O O Hf O O Hf O O O O Hf Hf O Hf Hf O O O O O O O Hf Hf Hf O O O Hf O O O O Hf O O O O O Hf Hf O O O O Hf O O O Hf Hf O O Hf Hf O O O Hf O Hf O O Hf Hf O Hf O Hf O O O Al Al Al O O O O Al B O O B O Al O O O Al O O", "tags": "11111101011001100110110011000111111010000000110010101101010001010100000021221212222211112112111112211221111222121222221121212211222221111121221111111111111111111111", "positions_angstrom": [[1.884, 5.646, 12.081], [4.204, 6.782, 12.872], [9.652, 7.606, 15.41], [1.537, 0.408, 9.941], [9.948, 5.101, 11.454], [8.204, 1.886, 11.764], [4.453, 9.65, 7.024], [9.781, 0.848, 13.455], [8.537, 1.467, 6.575], [8.32, 7.104, 11.029], [3.475, 5.537, 12.099], [7.376, 3.233, 5.262], [0.946, 4.693, 7.264], [4.067, 2.548, 12.392], [6.15, 0.27, 10.968], [6.876, 3.673, 9.186], [5.668, 2.308, 6.787], [6.749, 1.281, 12.148], [1.675, 1.959, 10.432], [7.638, 4.477, 6.303], [7.592, 4.664, 10.245], [6.985, 2.112, 9.516], [7.037, 1.801, 6.048], [3.736, 7.984, 9.083], [3.339, 10.236, 13.533], [0.036, 10.304, 9.705], [4.227, 7.091, 6.676], [0.634, 2.072, 6.856], [2.06, 8.692, 7.158], [6.973, 0.558, 13.632], [3.811, 4.094, 12.766], [3.958, 5.667, 10.532], [9.74, 10.333, 11.101], [0.42, 2.193, 11.47], [0.513, 4.414, 14.023], [10.15, 5.696, 7.288], [7.76, 7.508, 12.533], [1.544, 3.213, 7.594], [5.978, 0.838, 9.435], [6.539, 0.26, 5.671], [0.088, 8.867, 8.99], [5.784, 6.479, 8.653], [7.687, 3.846, 7.801], [4.573, 2.698, 7.913], [4.952, 8.119, 12.29], [4.697, 6.881, 9.757], [0.469, 8.68, 7.408], [9.09, 5.178, 6.163], [5.478, 7.767, 10.817], [5.279, 3.87, 8.828], [3.914, 9.366, 12.28], [10.352, 9.984, 6.632], [3.087, 2.227, 11.141], [9.669, 1.257, 11.896], [9.738, 0.863, 8.762], [0.43, 5.422, 12.747], [5.798, 6.813, 7.046], [8.885, 5.68, 10.351], [4.536, 1.378, 8.869], [9.944, 0.983, 7.162], [3.575, 8.362, 7.494], [6.433, 8.418, 12.889], [6.461, 5.6, 6.217], [3.801, 1.325, 13.44], [6.073, 9.755, 6.887], [5.67, 2.486, 12.151], [9.519, 5.755, 8.781], [6.605, 8.215, 6.735], [3.15, 3.108, 7.253], [6.627, 10.364, 8.303], [1.504, 2.949, 9.181], [10.481, 7.232, 6.891], [4.761, 1.01, 21.617], [0.712, 5.459, 17.307], [1.259, 7.731, 23.007], [1.256, 8.985, 21.424], [6.667, 7.658, 19.363], [6.508, 5.146, 21.907], [6.389, -0.265, 19.723], [1.261, 6.259, 21.619], [6.507, 3.772, 23.377], [8.255, 8.987, 21.424], [10.008, 5.148, 21.907], [4.76, 2.479, 23.009], [5.279, 4.886, 15.05], [2.775, 1.546, 17.192], [1.322, 9.129, 19.267], [4.08, 1.88, 18.808], [8.258, 6.262, 21.617], [9.108, 1.954, 18.894], [3.164, 9.81, 19.721], [1.262, 3.733, 21.427], [8.894, 8.548, 13.333], [6.442, 2.531, 19.479], [4.707, 3.717, 19.374], [2.786, 5.88, 17.881], [5.767, -0.032, 15.484], [3.01, 1.332, 23.434], [3.008, 3.772, 23.385], [10.348, 7.582, 19.472], [8.244, 3.574, 19.386], [10.004, 1.333, 23.434], [3.01, 6.583, 23.435], [6.395, 4.99, 19.748], [1.248, 0.241, 17.813], [6.498, 6.099, 17.977], [1.64, 1.885, 15.434], [6.508, 9.023, 23.382], [8.259, 1.015, 21.608], [4.759, 6.261, 21.615], [3.161, 5.02, 19.683], [10.006, -0.103, 21.908], [5.945, 1.085, 18.253], [6.507, 6.58, 23.434], [10.008, 6.583, 23.433], [4.765, 8.986, 21.422], [4.756, 3.734, 21.426], [3.008, -0.103, 21.907], [4.606, 7.017, 18.126], [9.968, 10.101, 19.678], [1.258, 1.01, 21.624], [4.924, 8.744, 19.19], [4.76, 7.731, 23.007], [6.966, 6.683, 16.058], [3.009, 9.024, 23.376], [8.258, 2.481, 23.003], [9.696, 0.609, 17.619], [7.687, 4.275, 17.578], [8.259, 3.739, 21.421], [6.513, 1.33, 23.432], [8.258, 7.731, 23.008], [10.007, 3.774, 23.378], [6.511, -0.106, 21.906], [2.095, 7.687, 18.204], [8.554, 6.878, 17.922], [0.892, 3.848, 15.939], [8.544, 8.494, 19.418], [4.822, 4.614, 17.425], [1.258, 2.482, 23.011], [4.192, 9.616, 14.766], [3.009, 5.144, 21.912], [10.004, 9.024, 23.379], [9.724, 4.944, 19.704], [5.4, 9.698, 17.434], [8.088, 3.076, 16.297], [6.944, 5.369, 14.763], [8.228, 7.993, 16.372], [4.664, 1.418, 16.402], [1.764, 10.157, 13.749], [9.86, -0.011, 15.616], [7.597, 6.172, 13.361], [8.554, 10.17, 14.318], [4.401, 4.867, 16.018], [9.838, 2.71, 16.476], [10.55, 6.899, 13.296], [9.764, 7.628, 14.093], [7.344, 1.442, 16.744], [0.656, 0.662, 14.614], [8.573, 9.388, 17.639], [3.075, 5.23, 15.937], [2.211, 3.34, 17.483], [10.088, 6.125, 18.477], [7.421, 9.31, 15.412], [7.807, 3.891, 14.859]]}, "run_times": ["melt and quench of 2 cells with the learned potential PET-MAD, 64 runs (164 atoms): 2,180 to 7,327 s each on 4 vCPUs (AMD EPYC, Intel Xeon).", "r²SCAN relaxation, 128 runs (164 atoms): 112 to 1,046 s each on 16 vCPUs (AMD EPYC, Intel Xeon).", "HSE06 single point, 4 runs (164 atoms): 366 to 703 s each on 16 vCPUs (AMD EPYC)."]}